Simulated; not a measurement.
{"conductor": "MoSi2 (C11b)", "boundary": "(411) twin boundary", "disorientation_deg": 30, "series": ["The resistance of grain boundaries in MoSi2 (C11b): twins by 180° about the boundary's normal", "The resistance of the (411) twin boundary in C11b conductors"], "method": "Landauer transmission at zero bias between two semi-infinite perfect crystals, from plane-wave PAW DFT in our DFT code, in r²SCAN, PBEsol and LAK (the meta-GGA of Lebeda, Aschebrock and Kümmel), all on one structure. The junction's potential comes from a slab of 266 atoms, with about 25 Å or more of each crystal, k-points that span 38 Å or more, a Gaussian smearing of 0.1 eV and no search for lower electronic states. In r²SCAN and PBEsol the program then solved that slab again with Fermi–Dirac occupations at 300 K, on k-points that it chose for an error of 1% in the resistance (60 inequivalent ones in r²SCAN, where the table of runs counts the first run's). Each crystal's potential comes from a bulk run of its own. The plane waves fade out smoothly around 450 eV in r²SCAN, 300 eV in PBEsol and 570 eV in LAK. The conductance per area, G, is averaged over the electrons' energies at 300 K, with the atoms at rest, and is summed over 1,148 inequivalent k-points in r²SCAN, which the program refined. With G₁ and G₂ the perfect crystals' ballistic conductances, the specific resistance is 1/G − (1/G₁ + 1/G₂)/2, a formula that takes the arriving electrons' directions to be randomised. 1 fΩ m² is 10⁻¹⁵ Ω m². In LAK we left out the program's second self-consistent run, at 300 K and on refined k-points.", "structure_found_by": "The clean boundary is flat, ordered and at 0 K. 1,079 trials on interatomic potentials, ranked by the learned potential PET-MAD, proposed its forms, at the crystal's own composition. r²SCAN relaxed the best in a periodic bicrystal, whose boundaries are about 13 Å apart, and this is the lowest that ended soundly, or the simplest that ties with it. It was then set between two perfect crystals at r²SCAN's lattice, which were held at the offset of that bicrystal's grains, and r²SCAN relaxed the 19 Å between them again, in a slab with about 7 Å or more of each.", "tests": "On 15 ordered grain boundaries in 11 conductors, 25 Å of each crystal in the slab changed the resistance by at most 0.5%. Relaxing a region about 10 Å thicker around each of those boundaries changed its resistance by at most 2%. As a second code, SIESTA with TBtrans repeated 200 of our smaller ordered boundaries in PBEsol, on the same structures and by the same formula. Of those, 95 had a guest, and 183 were drawn at random. It gave no result on 2 more. Our DFT code's whole resistance differed from SIESTA's by a median 1.3%, and by at most 20%.", "lab_check": "We found no usable measurement of the resistance of a boundary or fault in such a compound. On elemental metals' clean boundaries this method missed its lab check, as in earlier studies, since real polycrystals resisted up to several times as much.", "doubts": ["Some of these results are doubtful; see the notes after them."], "results": {"r²SCAN": {"specific_resistance_fOhm_m2": 36.9, "conductance_per_fOhm_m2": 0.02188, "perfect_crystal's_ballistic_conductance_per_fOhm_m2": 0.114, "percent_of_channels_reflected": 80.8, "program's_estimate_of_the_k_sum's_error_in_the_conductance_percent": 0.8}, "PBEsol": {"specific_resistance_fOhm_m2": 30.6, "conductance_per_fOhm_m2": 0.02581, "perfect_crystal's_ballistic_conductance_per_fOhm_m2": 0.123, "percent_of_channels_reflected": 79.0, "program's_estimate_of_the_k_sum's_error_in_the_conductance_percent": 0.8}, "LAK": {"specific_resistance_fOhm_m2": 42.5, "conductance_per_fOhm_m2": 0.01915, "perfect_crystal's_ballistic_conductance_per_fOhm_m2": 0.103, "percent_of_channels_reflected": 81.5, "program's_estimate_of_the_k_sum's_error_in_the_conductance_percent": 1.0}}, "range_across_methods_as_percent_of_their_mean": 32.5, "resistivity_that_one_such_boundary_across_a_line_every_10_nm_would_add_uOhm_cm": {"r²SCAN": 369, "PBEsol": 306, "LAK": 425}, "copper_calculated_likewise": {"boundary": "Σ5 (210)[001] symmetric tilt boundary", "specific_resistance_fOhm_m2": {"r²SCAN": 0.142, "PBEsol": 0.14, "LAK": 0.146}, "this_boundary's_over_that": {"r²SCAN": 260, "PBEsol": 220, "LAK": 290}}, "the_boundary": {"about": "In r²SCAN, for the clean boundary in the periodic bicrystal. A bond joins unlike atoms within 3.28 Å. An atom is disturbed if its neighbours lie, as a root mean square, over a tenth of the shortest bond from their places in either grain.", "lattice_constants_A": [3.202, 3.202, 7.818], "energy_J_m2": 1.96, "excess_volume_A3_per_A2": 0.23, "repeat's_area_A2": 51.9, "the_boundary's_plane_is": "no mirror or glide plane", "disturbed_atoms_per_nm2": 46.3, "net_bonds_missing_per_nm2": 11.6, "shortest_distances_A": {"bicrystal": {"Mo–Mo": 2.72, "Mo–Si": 2.45, "Si–Si": 2.25}, "bulk": {"Mo–Mo": 3.2, "Mo–Si": 2.6, "Si–Si": 2.58}}}, "its_electrons": {"method": "r²SCAN", "percent_reflected_at_0.15_eV_below_the_Fermi_level_at_it_and_0.15_eV_above": [79, 82, 74]}, "structure": {"repeat_in_the_plane_A": [[8.4484, 0.0, 0.0], [-1.7973, 6.1383, 0.0]], "lower_crystal": {"fills_the_heights_below_A": 3.164, "vectors_A": [[-1.7973, 6.1383, 0.0], [-8.4484, 0.0, 0.0], [1.2134, 2.8604, 0.7727]], "atoms_A": [["Mo", 2.939, 4.815, 6.126], ["Si", 0.514, 5.774, 6.385], ["Si", -1.87, 6.716, 6.639]]}, "atoms_between_A": [["Si", 2.311, 0.47, 3.289], ["Si", -0.073, 1.413, 3.543], ["Mo", 5.95, 2.372, 3.81], ["Si", 3.523, 3.333, 4.063], ["Si", 1.141, 4.275, 4.319], ["Mo", -1.284, 5.234, 4.582], ["Si", 6.536, 0.051, 4.831], ["Si", 4.151, 0.994, 5.089], ["Mo", 1.725, 1.958, 5.353], ["Si", -0.7, 2.916, 5.613], ["Si", 5.367, 3.856, 5.862], ["Mo", 2.938, 4.818, 6.129], ["Si", 0.511, 5.783, 6.394], ["Si", -0.065, 0.578, 6.639], ["Mo", 5.954, 1.529, 6.895], ["Si", 3.513, 2.498, 7.148], ["Si", 1.132, 3.441, 7.408], ["Mo", -1.285, 4.396, 7.679], ["Si", 4.747, 5.37, 7.918], ["Si", 4.133, 0.165, 8.185], ["Mo", 1.732, 1.129, 8.45], ["Si", 7.776, 2.066, 8.715], ["Si", 5.387, 2.96, 8.89], ["Mo", 2.923, 3.996, 9.208], ["Si", 0.464, 4.954, 9.511], ["Si", 6.613, 5.918, 9.781], ["Mo", 5.941, 0.681, 10.007], ["Si", 3.523, 1.708, 10.289], ["Si", 1.152, 2.678, 10.597], ["Si", 4.836, 4.435, 10.708], ["Mo", 7.161, 3.518, 10.734], ["Si", 2.146, 5.483, 11.2], ["Mo", 1.697, 0.413, 11.579], ["Si", 7.79, 1.222, 11.782], ["Si", 5.279, 2.323, 12.071], ["Mo", 3.082, 3.421, 12.23], ["Si", 4.194, 5.76, 12.512], ["Si", 6.809, 4.119, 13.102], ["Mo", 0.645, 2.914, 13.326], ["Si", 2.869, 1.382, 13.578], ["Mo", 7.936, 0.144, 14.107], ["Si", 5.495, 1.072, 14.161], ["Si", 0.187, 5.304, 14.171], ["Si", 2.495, 4.331, 14.587], ["Mo", 4.942, 3.361, 14.837], ["Si", 7.347, 2.462, 15.11], ["Si", 1.252, 1.47, 15.403], ["Mo", 3.698, 0.478, 15.709], ["Si", 4.343, 5.636, 15.921], ["Si", 6.745, 4.747, 16.108], ["Mo", 0.715, 3.775, 16.401], ["Si", 3.121, 2.829, 16.642], ["Si", 5.52, 1.893, 16.916], ["Mo", 7.93, 0.91, 17.184], ["Si", 0.095, 6.076, 17.456], ["Si", 2.502, 5.133, 17.718], ["Mo", 4.933, 4.183, 17.944], ["Si", 7.352, 3.23, 18.216], ["Si", 1.286, 2.295, 18.45], ["Mo", 3.71, 1.325, 18.723], ["Si", 6.138, 0.37, 18.981], ["Si", 6.721, 5.566, 19.239], ["Mo", 0.698, 4.604, 19.5], ["Si", 3.128, 3.641, 19.755], ["Si", 5.511, 2.699, 20.011], ["Mo", -0.513, 1.745, 20.27], ["Si", 1.912, 0.786, 20.527], ["Si", 2.5, 5.981, 20.784], ["Mo", 4.923, 5.021, 21.039], ["Si", -1.1, 4.062, 21.305], ["Si", 1.287, 3.118, 21.559], ["Mo", 3.712, 2.161, 21.813]], "upper_crystal": {"fills_the_heights_above_A": 21.944, "vectors_A": [[1.7973, -6.1383, 0.0], [8.4484, 0.0, 0.0], [-1.2134, -2.8604, 0.7727]], "atoms_A": [["Mo", 3.712, 1.324, 18.723], ["Si", 6.137, 0.365, 18.982], ["Si", 8.521, -0.578, 19.237]]}}, "notes_on_the_results": {"doubts": ["In r²SCAN: the program didn't reach its target for the k-points.", "In r²SCAN, PBEsol and LAK: a crystal has few channels. ", "In the transmission's longer slab r²SCAN leaves a force of 0.11 eV/Å on a relaxed atom."]}, "run_times": ["r²SCAN relaxation between two leads, in our DFT code (126 atoms): 15 s on one H200.", "transmission in our DFT code, with no result as it passed its time limit, 2 runs: 7,204 s each on one H200.", "r²SCAN transmission in our DFT code (266 atoms): 22,412 s on 32 vCPUs (Intel Xeon).", "PBEsol transmission in our DFT code (266 atoms): 4,477 s on one H200.", "LAK transmission in our DFT code, in which at least one calculation stopped for want of memory (266 atoms): 1,050 s on 32 vCPUs (Intel Xeon).", "LAK transmission in our DFT code (266 atoms): 446 s on one H200."]}